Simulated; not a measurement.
{"formula": "KLiPbO3", "space_group": "P2_1/m", "property": "spin–orbit splittings at the band edges", "method": {"name": "r²SCAN with spin–orbit coupling", "program": "dft", "known_error": "In our tests on 11 semiconductors with no atom heavier than tellurium, r²SCAN's split-off energies were typically 5% under the measured ones (in Carrier and Wei, arXiv:cond-mat/0403409), while its gaps are usually too narrow, and its spin splittings have had only one test against measurement (Sakano et al., arXiv:1205.3005)."}, "notes": ["The bands, and so the gap, were made self-consistent with spin–orbit coupling, with no atom moved.", "The crystal has an inversion, which with time reversal keeps every level twofold, so no band's spins are split.", "Coordinates of k are in the reciprocal axes of the conventional cell.", "The remaining notes are on the crystal's structure and ground state.", "The gap in r²SCAN is typically 20 to 30% too narrow, by our tests."], "values": {"r²SCAN_gap_without_the_coupling_eV": 1.72, "r²SCAN_gap_with_the_coupling_eV": 1.74, "valence_top_at": "near k = (0, 0.21, 0)", "conduction_bottom_at": "Γ", "valence_spin_splitting_meV": 0, "valence_spin_splitting_coefficient_α_eV_Å": 0, "conduction_spin_splitting_meV": 0, "conduction_spin_splitting_coefficient_α_eV_Å": 0}, "structure": {"cell": {"a": 7.488, "b": 3.403, "c": 7.419, "beta": 107.59}, "sites": [["K", "2e", 0.2494, 0.25, 0.2915], ["Li", "2e", 0.9082, 0.25, 0.4222], ["Pb", "2e", 0.3423, 0.25, 0.8212], ["O", "2e", 0.0518, 0.25, 0.6814], ["O", "2e", 0.6358, 0.25, 0.3591], ["O", "2e", 0.6471, 0.25, 0.9677]], "relaxed_in": "r²SCAN", "starting_structure": "a calculated one from the Alexandria database"}, "ground_state": {"method": "r²SCAN", "program": "dft", "energy_above_hull_meV_per_atom": 18, "magnetic_order": "none"}, "notes_on_the_results": {"notes": ["Without the coupling, neither edge is a threefold level that lies clear of the other bands, so no split-off energy is given."]}, "run_times": {"this_property": ["r²SCAN+SOC single point with band energies (12 atoms, 48 k-points, with a search for the band edges over many further k-points): 10 s on 16 vCPUs (AMD EPYC)."]}}